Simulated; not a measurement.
{"formula": "SnAs4Te7", "space_group": "P-3m1", "property": "orbital make-up of the electronic states", "method": {"name": "r²SCAN+rVV10, with Löwdin's projections of the states", "program": "our DFT code", "known_error": "In our tests on 61 crystals, our DFT code and VASP agreed within 0.05 eV on a centre and 1 point on a share nine times in ten, but another choice of orbitals often changes a share by 10 to 60% of itself, and typically moves a centre by 0.1 eV, or by 0.3 for an early metal's d and 0.7 for a metal's p."}, "notes": ["Our DFT code projects the states on free atoms' orbitals, made orthogonal by Löwdin's method, and our own script averages over energy, so counts and shares are approximate.", "A shell's centre is the mean energy of the middle 80% of its filled states, over all its element's atoms, and its marks are the means around their 10% and 90% points. Its count includes its share of the bonds, so a formally empty shell has one too.", "Energies are from the valence-band top, and states are counted down to −17 eV. A shell may have gaps between its marks, so its centre is a mean and needn't be a level. Weight in a distant band can pull a mark far out, and the centre too.", "The shares of the highest filled and the lowest empty state are means over any states that are degenerate with them. Those within 0.3 eV can differ, since a flatter band nearby can outweigh that state.", "The rest of the states lies in shells that aren't named, such as most elements' outer s, or in no orbital, as between the atoms.", "These states are calculated without spin–orbit coupling, which would split Sn 5p and Te 5p, and could mix or swap the make-up of the band edges.", "The remaining notes are on the crystal's structure and ground state.", "With spin–orbit coupling a gap in r²SCAN+rVV10 is usually too narrow, so it needn't be nearer the real one than the gap without."], "caution": "The crystal's structure or ground state is in some doubt; see the notes after the results.", "structure": {"cell": {"a": 4.117, "c": 23.395}, "sites": [["Sn", "1a", 0, 0, 0], ["As", "2d", "1/3", "2/3", 0.1635], ["As", "2d", "1/3", "2/3", 0.4225], ["Te", "1b", 0, 0, 0.5], ["Te", "2c", 0, 0, 0.229], ["Te", "2d", "1/3", "2/3", 0.6445], ["Te", "2d", "1/3", "2/3", 0.9154]], "relaxed_in": "r²SCAN+rVV10", "starting_structure": "a calculated one from the Open Quantum Materials Database"}, "values": {"filled_shells": {"Sn 5s": {"electrons_per_atom": 1.8, "centre_eV": -6.32, "lower_mark_eV": -10.1, "upper_mark_eV": -0.8}, "Sn 5p": {"electrons_per_atom": 2.0, "centre_eV": -4.18, "lower_mark_eV": null, "upper_mark_eV": -1.7}, "As 4s": {"electrons_per_atom": 1.9, "centre_eV": -10.95, "lower_mark_eV": -13.8, "upper_mark_eV": -3.4}, "As 4p": {"electrons_per_atom": 3.0, "centre_eV": -4.3, "lower_mark_eV": -9.4, "upper_mark_eV": -2.2}, "Te 5s": {"electrons_per_atom": 1.9, "centre_eV": -11.36, "lower_mark_eV": -13.4, "upper_mark_eV": -7.0}, "Te 5p": {"electrons_per_atom": 4.1, "centre_eV": -2.97, "lower_mark_eV": -6.7, "upper_mark_eV": -0.9}}, "shares_within_0.3_eV_of_the_valence_band_top_percent": {"Te 5p": 67, "Sn 5s": 12, "As 4p": 11, "As 4s": 4, "Te 5s": 2, "Sn 5p": 1, "the rest": 3}, "shares_within_0.3_eV_of_the_conduction_band_bottom_percent": {"As 4p": 46, "Te 5p": 39, "Te 5s": 5, "Sn 5p": 4, "As 4s": 1, "the rest": 4}, "shares_of_the_highest_filled_state_percent": {"Te 5p": 72, "Sn 5s": 9, "As 4p": 8, "As 4s": 5, "Te 5s": 2, "Sn 5p": 1, "the rest": 3}, "shares_of_the_lowest_empty_state_percent": {"As 4p": 51, "Te 5p": 30, "Te 5s": 9, "Sn 5p": 6, "As 4s": 1, "the rest": 3}}, "ground_state": {"method": "r²SCAN+rVV10", "program": "our DFT code", "energy_above_hull_meV_per_atom": 27, "magnetic_order": "none"}, "notes_on_the_results": {"notes": ["Part of Sn 5p lies far down, among the s bands, which pull its lower mark down to −11.5 eV, so that isn't given as a value.", "The remaining notes are on the crystal's structure and ground state.", "In r²SCAN+rVV10, a gap as narrow as this crystal's is often half the real one, or less."]}, "run_times": {"this_property": ["Our DFT code, r²SCAN+rVV10 single point with density of states (12 atoms, 192 k-points, 768-point k-mesh for the density of states): 32 s on 16 vCPUs (AMD EPYC)."]}}